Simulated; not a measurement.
{"formula": "Rb4Ce3ThTe8", "space_group": "R-3m", "property": "a calculation that gave no result", "of": {"calculation": "relaxation and ground state"}, "method": {"name": "r²SCAN+rVV10", "program": "dft"}, "structure": {"cell": {"a": 9.32, "c": 25.762}, "sites": [["Rb", "3a", 0, 0, 0], ["Rb", "9e", 0.5, 0, 0], ["Ce", "9d", 0.5, 0, 0.5], ["Th", "3b", 0, 0, 0.5], ["Te", "6c", 0, 0, 0.2354], ["Te", "18h", 0.1636, 0.8364, 0.5685]], "relaxed_in": null, "starting_structure": "a calculated one from the Alexandria database"}, "notes_on_the_results": {"notes": ["It was stopped before it finished."]}, "run_times": {"relaxation_and_ground_state": ["The learned potential PET-MAD, first guess at the structure, which DFT may not use (16 atoms): 16 s on 4 vCPUs (AMD EPYC).", "r²SCAN+rVV10 single point (16 atoms, 16 k-points, spin-polarised): 15 min on 4 vCPUs (Intel Xeon).", "r²SCAN+rVV10 single point, 3 runs (spin-polarised, light settings): from 69 s to 11 min (both of those: 16 atoms, 4×4×4 k-mesh) on 16 vCPUs (Intel Xeon), summing to 19 min.", "r²SCAN+rVV10 single point (32 atoms, 32 k-points, spin-polarised, light settings): 58 min on 32 vCPUs (Intel Xeon).", "r²SCAN+rVV10 relaxation, with its SCF unconverged, 4 runs (spin-polarised): from 3.0 min (16 atoms, 4×4×4 k-mesh) to 3.7 h (32 atoms, 168 k-points) on 16 vCPUs (Intel Xeon), summing to 5.9 h.", "r²SCAN+rVV10 relaxation (16 atoms, 4×4×4 k-mesh, spin-polarised, 7 steps): 27 min on 16 vCPUs (Intel Xeon).", "r²SCAN+rVV10 relaxation (16 atoms, 7×7×7 k-mesh, spin-polarised, 4 steps): 30 min on 32 vCPUs (Intel Xeon).", "r²SCAN+rVV10 single point, with its SCF unconverged (32 atoms, 32 k-points, spin-polarised, light settings): 28 min on 16 vCPUs (Intel Xeon).", "r²SCAN+rVV10 single point (16 atoms, 4×4×4 k-mesh, light settings): 25 s on 4 vCPUs (Intel Xeon).", "r²SCAN+rVV10 relaxation, out of memory (32 atoms, 168 k-points, spin-polarised): 8 s on 32 vCPUs (Intel Xeon).", "Together these used 163 vCPU-hours."]}}